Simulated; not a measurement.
{"formula": "Li2Mg3Pt2Ga", "space_group": "P-4m2", "property": "Bader charges", "method": {"name": "r²SCAN, with Bader's analysis of the density", "program": "our DFT code", "known_error": "In our tests on over 100 crystals, our DFT code's and VASP's mean charges of an element differed by 0.01 e in the median, and by about 0.3 e at most, in perchlorates, where our DFT code's match a calculation with all the electrons."}, "notes": ["A Bader charge is not an oxidation state: in a salt it's usually smaller, and in an alloy it also counts how the atoms share the space.", "Our own script averages the atoms' charges, and gives any maximum of the density on a bond between two like atoms of a non-metal or metalloid to those atoms.", "Electrons between the atoms, as in an electride, count as an atom's unless the density has a maximum there.", "The values leave out spin–orbit coupling."], "structure": {"cell": {"a": 4.442, "c": 6.305}, "sites": [["Li", "2g", 0, 0.5, 0.2638], ["Mg", "1a", 0, 0, 0], ["Mg", "1b", 0.5, 0.5, 0], ["Mg", "1c", 0.5, 0.5, 0.5], ["Pt", "2g", 0, 0.5, 0.7371], ["Ga", "1d", 0, 0, 0.5]], "relaxed_in": "r²SCAN", "starting_structure": "a calculated one from the Open Quantum Materials Database"}, "values": {"mean_charges_e": {"Li": 0.84, "Mg": 1.52, "Pt": -3.12, "Ga": 0.0}, "mean_basin_volumes_Å3": {"Li": 3.5, "Mg": 6.4, "Pt": 40.1, "Ga": 18.1}}, "ground_state": {"method": "r²SCAN", "program": "our DFT code", "energy_above_hull_meV_per_atom": 0, "magnetic_order": "none"}, "run_times": {"this_property": ["Our DFT code, r²SCAN single point with Bader charges (8 atoms, 720 k-points): 57 s on 4 vCPUs (Intel Xeon)."]}}